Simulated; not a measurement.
{"material": "bilayer HfZrS₆", "family": "van der Waals bilayers", "design": {"layer": "HfZrS6"}, "joint": "bilayer HfZrS₆", "method": "Two layers in vacuum, at 0 K, with their atoms and lattice relaxed in r²SCAN+rVV10 (PAW, 500 eV, and 700 eV for the lattice). They are also pressed up to 1.2 Å closer and relaxed again, and the lower minimum is kept. Stiffnesses are those between the layers' centres of mass, with each plane of atoms free to move as a whole, and that for shear is the mean of two directions. The parted layers keep the joint's lattice. Where a crystal has two unlike gaps that alternate, only one is calculated. Band gaps are found on a k-mesh, where any spin–orbit shift is r²SCAN's, and any shift to HSE06 is interpolated from a mesh that may be coarser. Energies and forces have no spin–orbit coupling or dipole correction. No other stacking, magnetic order or charge-density wave is sought.", "check_against_measurements": {"summary": "Against the shear modes of few-layer graphene, hBN and 18 stacks of chalcogenides, measured by Raman scattering or pump and probe, the mean shear stiffness was 38% off in a change between two of them, and it met the check's bar only without Bi₂Te₃ (Zhao et al., 2014), which had been set aside beforehand. It was too low in every case, and by 26 to 62% in the tellurides, among them MnBi₂Te₄ (Bartram et al., 2022), the only magnet or ternary, and one crystal's softer direction was threefold off (Froehlicher et al., 2017). Against breathing modes the normal stiffness was too low in 17 of 20 crystals, and most of its error is from Bi₂Te₃ and MnBi₂Te₄, whose measurements others contradict. The gap was 0.15 Å wider on average than 26 bulk crystals' (Crystallography Open Database), or 0.08 Å without the four whose outermost atoms are pnictogens. The work of separation missed its bar, and at 0.19 J/m² off in a change did no better than predicting none.", "properties": {"shear stiffness": {"bar": "met", "least_change_taken_as_resolved": "40%"}, "normal stiffness": {"bar": "missed, with an error in a change of 76% on all 20 crystals, against a bar of 28%, and 104% for predicting no change", "least_change_taken_as_resolved": "80%"}, "gap between the layers": {"bar": "missed, with an error in a change of 0.33 Å, against a bar of 0.15, and 0.64 for predicting no change", "least_change_taken_as_resolved": "0.35 Å"}}, "failed": {"work of separation": "an error in a change of 0.19 J/m², against a bar of 0.10 and 0.19 for predicting no change"}}, "start": "The layers began as they lie in a library's structure of the crystal, which a learned potential had relaxed. The library doesn't list that structure as measured. Their gap began at 3.54 Å. Once relaxed, they were pressed 1.2 Å closer and relaxed again, which led to the same energy, within 0.002 J/m².", "spins": "The calculation has no spin polarisation.", "k_mesh": [15, 11], "values": {"normal_stiffness_GPa_per_nm": 63.5, "breathing_mode_per_cm": 29.4, "breathing_mode_share_of_rigid_motion": 1.0, "shear_stiffness_GPa_per_nm": 19.0, "shear_modes_per_cm": [14.0, 17.9], "gap_between_outermost_nuclei_angstrom": 3.034, "nearest_atoms": "S–S", "nearest_distance_angstrom": 3.63, "work_of_separation_J_per_m2": 0.325, "rigid_pull_angstrom_and_J_per_m2": [[-0.361, 0.069], [-0.181, 0.0143], [-0.001, 0.0], [0.179, 0.0095], [0.359, 0.0316], [0.539, 0.0593], [0.719, 0.0882], [0.899, 0.116], [1.079, 0.1412]], "one_layer_as_it_lies_in_the_joint": {"method": "HSE06 plus r²SCAN's spin–orbit shift", "band_gap_eV": 2.0}, "bilayer": {"method": "HSE06 plus r²SCAN's spin–orbit shift", "band_gap_eV": 1.89}}, "structure_before_relaxing": {"lattice_angstrom": [[3.6487, 0.0, 0.0], [0.0, 5.2019, 0.0], [0.0, 0.0, 30.24]], "symbols": ["Zr", "Hf", "S", "S", "S", "S", "S", "S", "Zr", "Hf", "S", "S", "S", "S", "S", "S"], "positions_angstrom": [[0.0, 3.361, 9.043], [1.824, 0.752, 11.784], [1.824, 2.34, 7.466], [1.824, 4.416, 7.494], [1.824, 3.35, 10.913], [0.0, 0.756, 9.946], [0.0, 1.778, 13.349], [0.0, 4.894, 13.31], [0.0, 2.27, 18.468], [1.824, 4.863, 21.209], [1.824, 1.249, 16.891], [1.824, 3.325, 16.919], [1.824, 2.259, 20.338], [0.0, 4.867, 19.371], [0.0, 0.687, 22.774], [0.0, 3.803, 22.735]], "layer": [0, 0, 0, 0, 0, 0, 0, 0, 1, 1, 1, 1, 1, 1, 1, 1]}, "structure": {"lattice_angstrom": [[3.6149, 0.0, 0.0], [0.0, 5.1291, 0.0], [0.0, 0.0, 29.16]], "symbols": ["Zr", "Hf", "S", "S", "S", "S", "S", "S", "Zr", "Hf", "S", "S", "S", "S", "S", "S"], "positions_angstrom": [[0.0, 3.358, 8.742], [1.807, 0.793, 11.505], [1.807, 2.324, 7.167], [1.807, 4.395, 7.17], [1.807, 3.359, 10.617], [0.0, 0.793, 9.657], [0.0, 1.842, 13.043], [0.0, 4.892, 13.064], [0.0, 2.184, 17.68], [1.807, 4.748, 20.443], [1.807, 1.14, 16.117], [1.807, 3.21, 16.098], [1.807, 2.184, 19.554], [0.0, 4.748, 18.595], [0.0, 0.658, 21.994], [0.0, 3.707, 21.992]], "layer": [0, 0, 0, 0, 0, 0, 0, 0, 1, 1, 1, 1, 1, 1, 1, 1]}, "run_times": ["r²SCAN+rVV10 relaxation of the lattice in the DFT code, 2 runs (16 atoms): 256 to 441 s each on 16 vCPUs (AMD EPYC).", "r²SCAN+rVV10 relaxation, 3 runs (8 to 16 atoms): 22 to 35 s each on 16 vCPUs (AMD EPYC).", "r²SCAN+rVV10 single points, 9 runs (16 atoms): 85 to 482 s each on 16 vCPUs (AMD EPYC).", "r²SCAN+rVV10 band edges, 4 runs (8 to 16 atoms): 7 to 31 s each on 16 vCPUs (AMD EPYC).", "r²SCAN spin–orbit band edges (8 atoms): 74 s on 16 vCPUs (AMD EPYC).", "HSE06 band edges, 2 runs (8 to 16 atoms): 76 to 176 s each on 16 vCPUs (AMD EPYC).", "r²SCAN spin–orbit band edges (16 atoms): 182 s on 60 vCPUs (Intel Xeon)."]}